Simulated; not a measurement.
{"formula": "MgPt2", "space_group": "I4_1/amd", "property": "electric field gradients and quadrupole couplings", "method": {"name": "r²SCAN", "program": "dft", "known_error": "These runs use's own PAW data, which differ from the ground state's."}, "notes": ["The gradients are for atoms at rest. Vzz is the tensor's principal value of largest size. A coupling is the size of eQVzz/h, for the isotope's tabulated quadrupole moment Q (Stone, IAEA, INDC(NDS)-0833, 2021). A site's number counts its element's sites in the structure's order.", "Spin–orbit coupling is left out, which can move the gradients at and beside Pt. In our tests it moved some heavy elements' by next to nothing, and Bi's in Bi₂Se₃ by over half."], "caution": "Some of these results are doubtful; see the notes after them.", "values": {"sites": {"Mg": {"Vzz_1e21_V_per_m2": -0.62, "asymmetry": 0.52, "isotope": "25Mg", "quadrupole_coupling_size_MHz": 2.97, "highest_NQR_line_MHz": 0.851}, "Pt1": {"Vzz_1e21_V_per_m2": 7.68, "asymmetry": 0.96, "Vzz_axis": "along c"}, "Pt2": {"Vzz_1e21_V_per_m2": 13.2, "asymmetry": 0.78, "Vzz_axis": "at right angles to c"}}}, "structure": {"origin_choice": 2, "cell": {"a": 3.914, "c": 24.065}, "sites": [["Mg", "8e", 0, 0.25, 0.2959], ["Pt", "8e", 0, 0.25, 0.1234], ["Pt", "8e", 0, 0.25, 0.7907]], "relaxed_in": "r²SCAN", "starting_structure": "a calculated one from the Alexandria database"}, "ground_state": {"method": "r²SCAN", "program": "dft", "energy_above_hull_meV_per_atom": 0, "magnetic_order": "none"}, "notes_on_the_results": {"notes": ["By Löwdin's projections in the DFT code, Pt1's d orbitals hold 9.16 electrons, and dxy + dx²−y² − (dxz + dyz)/2 − dz² is −0.09, with z along the axis of Vzz; Pt2's d orbitals hold 9.23 electrons, and dxy + dx²−y² − (dxz + dyz)/2 − dz² is −0.16, with z along the axis of Vzz. These counts move charge from anions to cations, so they compare only between sites with like neighbours, and to about 0.03 electron. A positive imbalance makes Vzz more positive, but uneven p orbitals, which aren't counted, often outweigh it.", "The gradient at Pt1 and Pt2 is what is left of large parts that cancel.", "At Mg, a coarser mesh of k-points may change the gradient by up to a quarter, or by 0.04 × 10²¹ V/m² where it is small.", "We haven't compared a gradient at Pt1 and Pt2 with measurement, so the known error doesn't cover it.", "Where the asymmetry is near 1, Vzz's sign and axis say little."]}, "run_times": {"this_property": ["r²SCAN single point with electric field gradients (12 atoms, 1,024 k-points): 37 s on 4 vCPUs (Intel Xeon).", "r²SCAN single point with electric field gradients on a coarser k-mesh as a check (12 atoms, 484 k-points): 42 s on 4 vCPUs (Intel Xeon).", "r²SCAN single point (12 atoms, 484 k-points): 36 s on 4 vCPUs (AMD EPYC).", "Together these used 7.7 vCPU-minutes."]}}